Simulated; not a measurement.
{"formula": "Ta7Ir6B8", "space_group": "P6/m", "property": "Bader charges", "method": {"name": "r²SCAN, with Bader's analysis of the density", "program": "our DFT code", "known_error": "In our tests on over 100 crystals, our DFT code's and VASP's mean charges of an element differed by 0.01 e in the median, and by about 0.3 e at most, in perchlorates, where our DFT code's match a calculation with all the electrons."}, "notes": ["Sites are numbered by element in the order of the structure's list, and are given only where an element's atoms differ by 0.05 e or more.", "A Bader charge is not an oxidation state: in a salt it's usually smaller, and in an alloy it also counts how the atoms share the space.", "Our own script averages the atoms' charges, and gives any maximum of the density on a bond between two like atoms of a non-metal or metalloid to those atoms.", "Electrons between the atoms, as in an electride, count as an atom's unless the density has a maximum there.", "The values leave out spin–orbit coupling."], "structure": {"cell": {"a": 9.228, "c": 3.384}, "sites": [["Ta", "1a", 0, 0, 0], ["Ta", "6j", 0.0818, 0.3607, 0], ["Ir", "6k", 0.1542, 0.6407, 0.5], ["B", "2c", "1/3", "2/3", 0], ["B", "6k", 0.0683, 0.8428, 0.5]], "relaxed_in": "r²SCAN", "starting_structure": "a calculated one from the Materials Cloud three-dimensional crystals database, as copied in the data set Massive Atomic Diversity"}, "values": {"mean_charges_e": {"Ta": 1.59, "Ir": -0.91, "B": -0.71}, "charges_of_unlike_sites_e": {"B1": -0.1, "B2": -0.92}, "mean_basin_volumes_Å3": {"Ta": 11.7, "Ir": 16.8, "B": 8.4}}, "ground_state": {"method": "r²SCAN", "program": "our DFT code", "energy_above_hull_meV_per_atom": 68, "magnetic_order": "none"}, "run_times": {"this_property": ["Our DFT code, r²SCAN single point with Bader charges (21 atoms, 540 k-points): 23 s on 16 vCPUs (AMD EPYC)."]}}